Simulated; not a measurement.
{"formula": "Ba2Ni5Si4", "space_group": "C2/m", "property": "orbital make-up of the electronic states", "method": {"name": "r²SCAN, with Löwdin's projections of the states", "program": "our DFT code", "known_error": "In our tests on 61 crystals, our DFT code and VASP agreed within 0.05 eV on a centre and 1 point on a share nine times in ten, but another choice of orbitals often changes a share by 10 to 60% of itself, and typically moves a centre by 0.1 eV, or by 0.3 for an early metal's d and 0.7 for a metal's p."}, "notes": ["Our DFT code projects the states on free atoms' orbitals, made orthogonal by Löwdin's method, and our own script averages over energy, so counts and shares are approximate.", "A shell's centre is the mean energy of the middle 80% of its filled states, over all its element's atoms, and its marks are the means around their 10% and 90% points. Its count includes its share of the bonds, so a formally empty shell has one too.", "Energies are from the Fermi level, and states are counted down to −12 eV, or −17 for Ba 5p and Si 3p. A shell may have gaps between its marks, so its centre is a mean and needn't be a level. Weight in a distant band can pull a mark far out, and the centre too.", "Densities of states are of both spins, and are converged to about 5%, except beside narrow peaks and in dips. Those at the Fermi level are averaged over about 0.1 eV, so beside a steep edge they take in its tail.", "The rest of the states lies in shells that aren't named, such as most elements' outer s, or in no orbital, as between the atoms. Most metals' empty p shells aren't projected on, so their neighbours' counts and shares take in part of that weight.", "The empty d shell of Ba is projected on for the shares, and not for the counts.", "The d shell of Ba is wide enough to take in part of the neighbours' states, so its weight at the Fermi level can be too high.", "These states are calculated without spin–orbit coupling, which would split Ba 5p."], "structure": {"cell": {"a": 12.304, "b": 3.959, "c": 9.407, "beta": 118.62}, "sites": [["Ba", "4i", 0.3251, 0, 0.356], ["Ni", "2a", 0, 0, 0], ["Ni", "4i", 0.1714, 0, 0.9331], ["Ni", "4i", 0.4539, 0, 0.8026], ["Si", "4i", 0.0252, 0, 0.2835], ["Si", "4i", 0.3634, 0, 0.9615]], "relaxed_in": "r²SCAN", "starting_structure": "a calculated one, made by putting other elements into a structure from the Materials Project or the Crystallography Open Database and relaxing it with the learned potential PET-OMat"}, "values": {"filled_shells": {"Ba 5p": {"electrons_per_atom": 6.0, "centre_eV": -13.67, "lower_mark_eV": -14.0, "upper_mark_eV": -13.0}, "Ni 3d": {"electrons_per_atom": 8.9, "centre_eV": -2.3, "lower_mark_eV": -4.0, "upper_mark_eV": -1.0}, "Si 3p": {"electrons_per_atom": 3.3, "centre_eV": -3.24, "lower_mark_eV": -6.4, "upper_mark_eV": -0.7}}, "states_at_the_fermi_level_per_eV_per_atom": 0.48, "mean_states_per_eV_per_atom_in_ranges_from_the_fermi_level": {"−1.5 to 0 eV": 0.87, "−0.3 to 0 eV": 0.54, "0 to 0.3 eV": 0.49, "0 to 1.5 eV": 0.41}, "shares_at_the_fermi_level_percent": {"Ni 3d": 44, "Si 3p": 28, "Ba 5d": 18, "the rest": 11}, "states_at_the_fermi_level_per_eV_per_atom_of_its_element": {"Ba 5d": 0.46, "Ni 3d": 0.46, "Si 3p": 0.37}}, "ground_state": {"method": "r²SCAN", "program": "our DFT code", "energy_above_hull_meV_per_atom": 8, "magnetic_order": "none"}, "notes_on_the_results": {"notes": ["Within 1.5 eV of the Fermi level the density of states, per eV and atom and averaged over about 0.1 eV, is highest (1.86) at −1.40 eV. Within 1.5 eV of the Fermi level it is lowest (0.33) at +1.15 eV."]}, "run_times": {"this_property": ["Our DFT code, r²SCAN single point with density of states, 2 runs (11 atoms, 10×10×10 k-mesh, 18×18×18 k-mesh for the density of states): 2.4 min each on 16 vCPUs (AMD EPYC).", "Of these, the runs added for the analysis of the shells (methods run: r²SCAN) used 38 vCPU-minutes.", "Of these, the runs added for the analysis of the Fermi level (methods run: r²SCAN) used 39 vCPU-minutes.", "A calculation may also rest on runs that weren't added for it."]}}